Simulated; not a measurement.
{"formula": "Tl2CeSb2S6", "space_group": "C2/m", "property": "spin–orbit splittings at the band edges", "method": {"name": "r²SCAN with spin–orbit coupling", "program": "dft", "known_error": "In our tests on 11 semiconductors with no atom heavier than tellurium, r²SCAN's split-off energies were typically 5% under the measured ones (in Carrier and Wei, arXiv:cond-mat/0403409), while its gaps are usually too narrow, and its spin splittings have had only one test against measurement (Sakano et al., arXiv:1205.3005)."}, "notes": ["The bands, and so the gap, were made self-consistent with spin–orbit coupling, with no atom moved.", "The crystal has an inversion, which with time reversal keeps every level twofold, so no band's spins are split.", "Coordinates of k are in the reciprocal axes of the conventional cell.", "The remaining notes are on the crystal's structure and ground state.", "r²SCAN leaves the 4f electron of trivalent Ce at the Fermi level, which can make an insulator a metal. A partly filled 4f shell has several states in r²SCAN, and a calculation can end in one that is up to 0.1 eV per atom above the lowest.", "Without spin–orbit coupling, a narrow gap in r²SCAN+rVV10 of a compound of Sb, Te, Hg or Tl can be too wide as well as too narrow."], "caution": "The crystal's structure or ground state is in some doubt; see the notes after the results.", "structure": {"cell": {"a": 6.916, "b": 12.09, "c": 7.708, "beta": 107.96}, "sites": [["Tl", "4g", 0, 0.1671, 0], ["Ce", "2c", 0, 0, 0.5], ["Sb", "4h", 0, 0.3322, 0.5], ["S", "4i", 0.2622, 0, 0.2975], ["S", "8j", 0.2324, 0.167, 0.6994]], "relaxed_in": "r²SCAN+rVV10", "starting_structure": "a calculated one from the Alexandria database"}, "values": {"r²SCAN_gap_without_the_coupling_eV": 0.69, "r²SCAN_gap_with_the_coupling_eV": 0.59, "valence_top_at": "near k = (0, 0.42, 0)", "conduction_bottom_at": "near k = (0.33, 1, −0.08)", "valence_spin_splitting_meV": 0, "valence_spin_splitting_coefficient_α_eV_Å": 0, "conduction_spin_splitting_meV": 0, "conduction_spin_splitting_coefficient_α_eV_Å": 0}, "ground_state": {"method": "r²SCAN+rVV10", "program": "dft", "energy_above_hull_meV_per_atom": 68, "magnetic_order": "none"}, "notes_on_the_results": {"notes": ["Without the coupling, the conduction edge at Γ has three levels within 201 meV. With it, the second pair of levels there lies 207 meV higher than the first, and the third 266 meV higher. The closest fit to one threefold level has a split-off energy of 144 meV. That doesn't count as a value, since they may be unrelated f levels of Ce.", "Without the coupling, the valence edge isn't a threefold level that lies clear of the other bands, so it gets no split-off energy.", "The remaining notes are on the crystal's structure and ground state.", "Its Ce comes out tetravalent, with no moment, which is doubtful in a compound without N, O, F or Cl: in our tests Ce was trivalent in all 30 such compounds that had a gap and a measured structure, though most of their formulas ask for that. So the real crystal, if it exists, may have moments on Ce, and then a narrower gap or none, whatever the method's usual error."]}, "run_times": {"this_property": ["r²SCAN single point, 2 runs (11 atoms): 20 s (40 k-points) and 25 s (135 k-points) on 4 vCPUs (Intel Xeon).", "r²SCAN single point with band energies, 3 runs (11 atoms, 100 k-points): from 8 s (bands at 34 k-points) to 29 s (bands at 52 k-points) on 16 vCPUs (Intel Xeon), summing to 48 s.", "r²SCAN+SOC single point with band energies (11 atoms, 60 k-points, with a search for the band edges over many further k-points): 13 s on 16 vCPUs (AMD EPYC).", "Together these used 19 vCPU-minutes."]}}